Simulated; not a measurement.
{"formula": "K5(PO4)F2", "space_group": "Amm2", "property": "relaxed structure and formation energy", "method": {"name": "r²SCAN", "program": "dft", "known_error": "On oxides and halides in our tests, it missed measured formation enthalpies by 0.07 eV per atom and volumes by 1% on average. Its competing phases and elements may have used any of our builds. Put on one zero, their energies agreed within 0.13 meV per atom in nine of ten, but about one magnetic run in fifty ended in another state."}, "notes": ["A learned potential took the relaxation's first steps, and DFT finished it. No distortion of lower symmetry was looked for, except any that an order of spins or orbitals brings, so the crystal may be unstable against one.", "The hull is built from a list of measured and predicted phases of these elements, in the same method. Most of those were relaxed by a learned potential and then loosely by DFT, which in a few left the potential's cell as it was.", "A label such as K1 counts that element's sites, in the structure's order.", "The formation energy is relative to bcc K, black P (measured enthalpies usually start from red P or else from white P, which lies higher), O₂ molecules and F₂ molecules.", "Our list of phases has no other structure of this formula, so none was compared.", "The gap in r²SCAN is typically 20 to 30% too narrow, by our tests."], "values": {"formation_energy_eV_per_atom": -2.522, "energy_above_hull_meV_per_atom": 50, "cohesive_energy_eV_per_atom": 4.25, "band_gap_eV": 4.3, "gap_is_direct": true, "least_direct_gap_eV": 4.3, "density_g_per_cm3": 2.55, "volume_Å3_per_atom": 17.82, "magnetic_order": "none", "dimensions_of_bonding": 3, "is_polar": true, "nearest_neighbours_Å": {"P–O": 1.55, "K–F": 2.58, "K–O": 2.61}, "neighbours": {"K1": "2 O at 2.62 Å and 4 F (2 at 2.63 and 2 at 2.94 Å)", "K2": "2 F at 2.58 and 2.64 Å and 4 O at 2.61 to 3.09 Å", "P": "4 O at 1.55 Å", "O1": "1 P at 1.55 Å and 5 K (1 at 2.62, 2 at 2.83 and 2 at 3.09 Å)", "O2": "1 P at 1.55 Å and 4 K (2 at 2.61 and 2 at 2.77 Å)", "F": "6 K at 2.58 to 2.94 Å"}, "shortest_distances_of_other_pairs_Å": {"K–K": 3.28, "K–P": 3.41}, "lowest_mixture_of_other_formulas": [{"formula": "K3PO4", "space_group": "Pnma", "share_of_atoms": 0.667, "formation_energy_eV_per_atom": -2.393, "structure_is_from": "the Materials Project"}, {"formula": "KF", "space_group": "Fm-3m", "share_of_atoms": 0.333, "formation_energy_eV_per_atom": -2.929, "structure_is_from": "the Materials Project"}], "energy_above_that_mixture_meV_per_atom": 50}, "structure": {"cell": {"a": 7.555, "b": 9.279, "c": 6.102}, "sites": [["K", "2a", 0, 0, 0], ["K", "8f", 0.2672, 0.1852, 0.4784], ["P", "2b", 0.5, 0, 0.9717], ["O", "4c", 0.3325, 0, 0.1197], ["O", "4e", 0.5, 0.1348, 0.8209], ["F", "4d", 0, 0.2243, 0.7362]], "relaxed_in": "r²SCAN", "before_relaxation": {"source": "a calculated one from the Alexandria database", "space_group": "Amm2", "cell": {"a": 7.574, "b": 9.609, "c": 6.201}, "sites": [["K", "2a", 0, 0, 0], ["K", "8f", 0.2681, 0.1852, 0.4825], ["P", "2b", 0.5, 0, 0.9819], ["O", "4c", 0.3322, 0, 0.1311], ["O", "4e", 0.5, 0.1319, 0.8331], ["F", "4d", 0, 0.2178, 0.7415]]}}, "notes_on_the_results": {"notes": ["No moments survive from a start with parallel spins.", "The band gap is direct, at Γ. The valence bands are as high at the zone-boundary point k = (0, 0.5, 0.5), to within 0.01 eV. Here k is in the reciprocal axes of the conventional cell."]}, "run_times": {"relaxation_and_ground_state": ["The learned potential PET-MAD, first guess at the structure, which DFT may not use (12 atoms): 14 s on 4 vCPUs (AMD EPYC).", "r²SCAN single point, 2 runs (12 atoms): 22 s (192 k-points) and 28 s (48 k-points, spin-polarised) on 4 vCPUs (Intel Xeon).", "r²SCAN relaxation (12 atoms, 48 k-points, 5 steps): 19 s on 4 vCPUs (Intel Xeon).", "r²SCAN single point with band energies, 2 runs (12 atoms, 48 k-points): 18 s (bands at 19 k-points) and 30 s (bands at 64 k-points) on 4 vCPUs (Intel Xeon).", "Together these used 8.7 vCPU-minutes."]}}